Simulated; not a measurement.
{"formula": "Pb4(BO3)2(SO4)", "space_group": "P2_1/c", "property": "the gap in a hybrid made for molecules, with unscreened exchange at long range", "method": {"name": "a long-range corrected hybrid, starting from the crystal as relaxed in r²SCAN", "program": "dft", "settings": {"hybrid": "CAM-B3LYP"}, "run_in": "CAM-B3LYP", "as_run": ["The DFT code calculated the crystal as relaxed in r²SCAN, with no atom moved, in CAM-B3LYP, which has 19% exact exchange at short range and 65% at long range, with parameters fitted to molecules."], "in_general": "CAM-B3LYP (Yanai et al., 2004) and LC-ωPBE (Vydrov and Scuseria, 2006) lack a crystal's screening. Spin–orbit coupling and zero-point motion are left out. Allowing for those, in our tests CAM-B3LYP's gaps were 1 to 3 eV too wide in semiconductors and main-group oxides, and LC-ωPBE's 4 to 5, reaching 5 and 7 with partly filled d shells. CAM-B3LYP was within about 1 eV in alkali halides and alkaline-earth fluorides. The DFT code gives the levels and the moments. Our own scripts find the band edges, taking levels between the k-mesh's points from a like hybrid of shorter range.", "caveats": ["Spin–orbit coupling, which is left out, may narrow this gap. In our tests on 186 insulators with lead, pooled over methods from PBE and r²SCAN to hybrids and G₀W₀, it took 0.3 eV off the gap in the median, and up to 1.4."]}, "notes": ["The DFT code calculated the crystal as relaxed in r²SCAN, with no atom moved, in CAM-B3LYP, which has 19% exact exchange at short range and 65% at long range, with parameters fitted to molecules."], "values": {"band_gap_by_CAM-B3LYP_in_eV": 7.11}, "structure": {"cell": {"a": 6.983, "b": 15.913, "c": 9.572, "beta": 109.64}, "sites": [["Pb", "4e", 0.0023, 0.1816, 0.4241], ["Pb", "4e", 0.138, 0.062, 0.7944], ["Pb", "4e", 0.35, 0.0682, 0.2014], ["Pb", "4e", 0.4535, 0.6718, 0.9118], ["B", "4e", 0.2044, 0.2447, 0.2267], ["B", "4e", 0.267, 0.5025, 1.0003], ["S", "4e", 0.289, 0.6326, 0.5109], ["O", "4e", 0.0594, 0.2015, 0.7439], ["O", "4e", 0.0925, 0.5961, 0.5051], ["O", "4e", 0.1819, 0.5095, 0.8475], ["O", "4e", 0.2316, 0.0676, 0.5736], ["O", "4e", 0.257, 0.2445, 0.1014], ["O", "4e", 0.2835, 0.1828, 0.3337], ["O", "4e", 0.2983, 0.7236, 0.5514], ["O", "4e", 0.3173, 0.624, 0.3649], ["O", "4e", 0.3904, 0.5667, 0.0764], ["O", "4e", 0.4569, 0.5898, 0.6287]], "relaxed_in": "r²SCAN", "starting_structure": "a measured one from the Crystallography Open Database"}, "notes_on_the_results": {"notes": ["Band gap (CAM-B3LYP): 7.11 eV, indirect, from the zone-boundary point k = (0, 0.5, 0.5) to Γ. The least direct gap is 7.32 eV, at Γ. Spin–orbit coupling, which is left out, may narrow this gap. In our tests on 186 insulators with lead, pooled over methods from PBE and r²SCAN to hybrids and G₀W₀, it took 0.3 eV off the gap in the median, and up to 1.4. r²SCAN's own gap is 3.49 eV, and its least direct gap is 3.62 eV. Here k is in the reciprocal axes of the conventional cell."]}, "run_times": {"this_calculation": ["CAM-B3LYP single point (68 atoms, 6 k-points): 3.7 min on 32 vCPUs (AMD EPYC).", "The DFT code, double-range-separated hybrid single point with band energies (68 atoms, 6 k-points, bands at 6 k-points): 5.8 min on 32 vCPUs (AMD EPYC).", "Together these used 5.0 vCPU-hours."]}}